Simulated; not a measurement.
{"formula": "VFeAl", "space_group": "I4mm", "property": "orbital make-up of the electronic states", "method": {"name": "r²SCAN, with Löwdin's projections of the states", "program": "our DFT code", "known_error": "In our tests on 61 crystals, our DFT code and VASP agreed within 0.05 eV on a centre and 1 point on a share nine times in ten, but another choice of orbitals often changes a share by 10 to 60% of itself, and typically moves a centre by 0.1 eV, or by 0.3 for an early metal's d and 0.7 for a metal's p."}, "notes": ["Our DFT code projects the states on free atoms' orbitals, made orthogonal by Löwdin's method, and our own script averages over energy, so counts and shares are approximate.", "A shell's centre is the mean energy of the middle 80% of its filled states, over all its element's atoms, and its marks are the means around their 10% and 90% points. Its count includes its share of the bonds, so a formally empty shell has one too.", "Energies are from the Fermi level, and states are counted down to −12 eV, or −17 for V 3d and Al 3p. A shell may have gaps between its marks, so its centre is a mean and needn't be a level. Weight in a distant band can pull a mark far out, and the centre too.", "Densities of states are of both spins, and are converged to about 5%, except beside narrow peaks and in dips. Those at the Fermi level are averaged over about 0.1 eV, so beside a steep edge they take in its tail.", "The rest of the states lies in shells that aren't named, such as most elements' outer s, or in no orbital, as between the atoms. Most metals' empty p shells aren't projected on, so their neighbours' counts and shares take in part of that weight.", "The remaining notes are on the crystal's structure and ground state.", "r²SCAN puts the magnetic metals Cr, Fe and Co too low in energy beside many of their compounds, so one that has been made can seem unstable, most of all where that element is among its competing phases.", "r²SCAN can give a metal moments that are too large, or that the real one lacks, and can choose the wrong order."], "caution": "The crystal's structure or ground state is in some doubt; see the notes after the results.", "values": {"filled_shells": {"V 3d": {"electrons_per_atom": 4.0, "centre_eV": -1.93, "lower_mark_eV": -4.1, "upper_mark_eV": -0.3}, "Fe 3d": {"electrons_per_atom": 6.9, "centre_eV": -2.37, "lower_mark_eV": -4.0, "upper_mark_eV": -0.8}, "Al 3p": {"electrons_per_atom": 2.5, "centre_eV": -3.61, "lower_mark_eV": -7.0, "upper_mark_eV": -1.2}}, "states_at_the_fermi_level_per_eV_per_atom": 0.72, "mean_states_per_eV_per_atom_in_ranges_from_the_fermi_level": {"−1.5 to 0 eV": 0.8, "−0.3 to 0 eV": 0.9, "0 to 0.3 eV": 0.59, "0 to 1.5 eV": 0.72}, "shares_at_the_fermi_level_percent": {"V 3d": 53, "Fe 3d": 31, "Al 3p": 7, "the rest": 9}, "states_at_the_fermi_level_per_eV_per_atom_of_its_element": {"V 3d": 1.15, "Fe 3d": 0.66, "Al 3p": 0.15}}, "structure": {"cell": {"a": 2.94, "c": 8.907}, "sites": [["V", "2a", 0, 0, 0], ["Fe", "2a", 0, 0, 0.3595], ["Al", "2a", 0, 0, 0.6879]], "relaxed_in": "r²SCAN", "starting_structure": "a calculated one from the Alexandria database"}, "ground_state": {"method": "r²SCAN", "program": "our DFT code", "energy_above_hull_meV_per_atom": 97, "magnetic_order": "ferrimagnetic", "kind_of_order_is_decided_in_this_method": false}, "notes_on_the_results": {"notes": ["Within 1.5 eV of the Fermi level the density of states, per eV and atom and averaged over about 0.1 eV, is highest (1.06) at +0.75 eV. Within 1.5 eV of the Fermi level it is lowest (0.51) at +0.25 eV.", "The remaining notes are on the crystal's structure and ground state.", "The magnetic order is undecided, since the lowest states are too close to rank with confidence."]}, "run_times": {"this_property": ["Our DFT code, r²SCAN single point with density of states (3 atoms, 13×13×13 k-mesh, 23×23×23 k-mesh for the density of states, spin-polarised): 29 s on 16 vCPUs (AMD EPYC)."]}}